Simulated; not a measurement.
{"formula": "KCuMoCl6", "space_group": "C2/c", "property": "refractive index and optical absorption", "method": {"name": "r²SCAN+U+rVV10 by independent particles, moved to HSE06's gap, without excitons, local fields, phonons or spin–orbit coupling", "program": "dft", "known_error": "We have no test on magnets, and in our tests on 54 other crystals with direct gaps over 1.2 eV, it missed the refractive index measured below the gap by 3% on average."}, "notes": ["The onsets share the error of HSE06's gap. In our tests on 44 magnetic insulators of 3d metals, HSE06 missed the measured gap, mostly an edge of absorption, by 0.7 eV on average, and was usually too wide.", "The remaining notes are on the crystal's structure and ground state.", "r²SCAN binds monovalent Cu in halides too weakly against divalent Cu and the metal, by 0.3 to 0.5 eV for each Cu atom in our tests against measurement. So it makes the real CuCl, CuBr and CuI unstable, and halides with less Cu too stable.", "r²SCAN+U+rVV10 can choose the wrong magnetic order, or give one to a crystal that really has none."], "caution": "Some of these results are doubtful; see the notes after them.", "values": {"refractive_index_at_long_wavelengths": 1.86, "electronic_permittivity": 3.48, "refractive_index_at_589_nm": 1.96, "refractive_index_at_589_nm_by_polarisation": {"along b": 1.72, "at 13° from c": 1.83, "at 16° from a": 2.29}, "birefringence_at_long_wavelengths": 0.135, "birefringence_at_589_nm": 0.567, "abbe_number": null, "onset_of_direct_absorption_at_1_per_μm_eV": 1.7, "onset_above_band_gap_eV": 0.08, "onset_of_direct_absorption_at_10_per_μm_eV": 2.21, "direct_absorption_at_589_nm_per_μm": 4.9, "efficiency_of_an_ideal_solar_cell_0.5_μm_thick_by_direct_absorption_percent": 20.1}, "structure": {"cell": {"a": 6.496, "b": 10.641, "c": 13.749, "beta": 92.54}, "sites": [["K", "4a", 0, 0, 0], ["Cu", "4e", 0, 0.319, 0.25], ["Mo", "4e", 0, 0.6554, 0.25], ["Cl", "8f", 0.1322, 0.4765, 0.3516], ["Cl", "8f", 0.1687, 0.1964, 0.8618], ["Cl", "8f", 0.1797, 0.1669, 0.3407]], "relaxed_in": "r²SCAN+U+rVV10 (U = 2.7 eV on Mo)", "starting_structure": "a calculated one from the Alexandria database"}, "ground_state": {"method": "r²SCAN+U+rVV10", "program": "dft", "energy_above_hull_meV_per_atom": 31, "magnetic_order": "antiferromagnetic"}, "notes_on_the_results": {"notes": ["Every transition is moved up by 0.82 eV, which makes the least direct gap 1.62 eV, as in HSE06. That is also its band gap.", "The transition across r²SCAN+U+rVV10's least direct gap is forbidden or nearly so: its Kane energy 2|p|²/m is under 0.01 eV. No transition at that point up to 3.0 eV higher has a mean Kane energy of 1 eV.", "Some polarisation reaches 1 per μm at 1.67 eV, but from 2.50 to 2.67 eV none does, and only at 2.82 eV do they all. The first polarisation lies at 14° from a and the last at 8° from a, 22° apart. In between, the strongest absorption falls back to 0.00 per μm, at 2.58 eV.", "Up to 9 eV, the mean ε₂, smoothed by 0.1 eV, has 7 peaks, of which the lowest in energy and the most prominent are 1.1 at 2.2 eV, 0.96 at 3.7 eV, 3.6 at 6.7 eV and 3.0 at 7.8 eV.", "Light of 589 nm lies above the direct gap, so the index there is the real part of a complex one, which we haven't tested and which can change fast with the wavelength. The mean index doesn't rise from 656 nm to 486, where it is 1.97 and 1.85, so it has no Abbe number.", "Sunlight (AM1.5G) offers 24.9 mA/cm² above the band gap of 1.62 eV, of which a film 500 nm thick on a mirror, with no reflection at its front, absorbs 16.7. With only the radiative loss of a perfect absorber with that gap, a film's efficiency would be 20.1%. That is as uncertain as the absorption near the edge.", "The shift exceeds the gap that it corrects, so the strength of the absorption near the edge is uncertain. Where that absorption is strong, the index is uncertain too, even at long wavelengths. In a magnet one shift for all transitions is crude, and those within an ion's own shell, which colour many such crystals, are missing.", "A weaker band lies below the main absorption, and the onset at 1 per μm may be either's.", "The remaining notes are on the crystal's structure and ground state.", "The crystal's relaxation began in space group P-31c with 18 atoms in the primitive cell, and didn't keep that symmetry.", "The gap in r²SCAN+U+rVV10 may be too narrow, but a U on Mo or W can also open a gap in a crystal that is really a metal."]}, "run_times": {"this_property": ["HSE06 single point with band energies (36 atoms, 6 k-points, bands at 6 k-points, spin-polarised): 2.5 min on 32 vCPUs (Intel Xeon).", "r²SCAN+U+rVV10 single point with independent-particle optics (36 atoms, 54 k-points, 358 bands, k·p interpolation between the k-points, spin-polarised): 4.0 min on 16 vCPUs (Intel Xeon).", "r²SCAN+U+rVV10 single point with independent-particle optics (36 atoms, 54 k-points, 1 k-point for the optics, 74 empty bands, spin-polarised): 2.2 min on 16 vCPUs (Intel Xeon).", "Together these used 3.0 vCPU-hours."]}}